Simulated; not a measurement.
{"formula": "SrMg3Pt2", "space_group": "C2/m", "property": "relaxed structure and formation energy", "method": {"name": "r²SCAN", "program": "our DFT code", "known_error": "On alloys and other crystals with few anions or none in our tests, it missed measured formation enthalpies by 0.05 eV per atom and volumes by 1.5% on average. Its competing phases and elements may have used any of our builds. Put on one zero, their energies agreed within 0.13 meV per atom in nine of ten, but about one magnetic run in fifty ended in another state."}, "notes": ["A learned potential took the relaxation's first steps, and DFT finished it. No distortion of lower symmetry was looked for, except any that an order of spins or orbitals brings, so the crystal may be unstable against one.", "The values with spin–orbit coupling rest on a further run, with no atom moved. All the others leave it out. In our tests on six compounds, our DFT code and VASP differed by 0.01 eV per atom on average in the coupling's effect on the formation energy.", "The hull is built from a list of measured and predicted phases of these elements, in the same method. Most of those were relaxed by a learned potential and then loosely by DFT, which in a few left the potential's cell as it was.", "In our tests the cohesive energies of 22 transition metals missed by 0.4 eV per atom on average, and a compound carries its elements' errors in proportion.", "The states at the Fermi level are averaged over about 0.1 eV.", "A label such as Sr1 counts that element's sites, in the structure's order.", "The formation energy is relative to fcc Sr (ferromagnetic in r²SCAN, unlike the real metal; the moments lower that metal by about 8 meV per Sr atom), hcp Mg and fcc Pt.", "Our list of phases has no other structure of this formula, so none was compared."], "values": {"formation_energy_eV_per_atom": -0.734, "energy_above_hull_meV_per_atom": 37, "cohesive_energy_eV_per_atom": 3.78, "band_gap_eV": 0.0, "states_at_fermi_level_per_eV_per_atom": 0.38, "unenhanced_sommerfeld_coefficient_mJ_per_K2_per_mol_of_atoms": 0.89, "density_g_per_cm3": 7.04, "volume_Å3_per_atom": 21.65, "magnetic_order": "none", "formation_energy_with_spin_orbit_eV_per_atom": -0.701, "band_gap_with_spin_orbit_eV": 0.0, "states_at_fermi_level_with_spin_orbit_per_eV_per_atom": 0.38, "dimensions_of_bonding": 3, "is_polar": false, "nearest_neighbours_Å": {"Mg–Pt": 2.58, "Sr–Pt": 3.32}, "neighbours": {"Sr1": "6 Pt (4 at 3.35 and 2 at 3.37 Å) and 10 Mg (4 at 3.46, 2 at 3.51 and 4 at 3.87 Å)", "Sr2": "6 Pt (2 at 3.32, 2 at 3.40 and 2 at 3.42 Å) and 9 Mg at 3.48 to 3.76 Å", "Mg1": "4 Pt (2 at 2.58 and 2 at 2.91 Å, the nearest two 180° apart), 4 Mg at 3.02 Å and 4 Sr at 3.71 Å", "Mg2": "4 Pt (2 at 2.67 and 2 at 2.74 Å), 5 Mg (1 at 2.89, 2 at 3.02 and 2 at 3.08 Å) and 2 Sr at 3.49 and 3.51 Å", "Mg3 and Mg5": "4 Pt at 2.59 to 2.81 Å, 5 Mg at 2.89 to 3.08 Å and 3 Sr at 3.46 to 3.76 Å", "Mg4": "4 Pt (2 at 2.76, 1 at 2.78 and 1 at 2.82 Å), 3 Mg (1 at 2.96 and 2 at 3.27 Å) and 5 Sr (2 at 3.48, 2 at 3.87 and 1 at 3.89 Å)", "Pt1": "6 Mg at 2.68 to 2.78 Å and 3 Sr (1 at 3.37 and 2 at 3.42 Å)", "Pt2": "7 Mg at 2.58 to 2.74 Å, 1 Pt at 3.32 Å and 2 Sr at 3.40 Å", "Pt3": "5 Mg at 2.67 to 2.91 Å, 1 Pt at 3.32 Å and 4 Sr (2 at 3.32 and 2 at 3.35 Å)"}, "lowest_mixture_of_other_formulas": [{"formula": "Sr2Mg12Pt7", "space_group": "P-6", "share_of_atoms": 0.7, "formation_energy_eV_per_atom": -0.76, "structure_is_from": "Alexandria"}, {"formula": "SrMgPt", "space_group": "P4/nmm", "share_of_atoms": 0.3, "formation_energy_eV_per_atom": -0.798, "structure_is_from": "OQMD"}], "energy_above_that_mixture_meV_per_atom": 37}, "structure": {"cell": {"a": 17.615, "b": 4.27, "c": 10.771, "beta": 105.88}, "sites": [["Sr", "2a", 0, 0, 0], ["Sr", "4i", 0.1565, 0, 0.7074], ["Mg", "2d", 0, 0.5, 0.5], ["Mg", "4i", 0.0475, 0, 0.3381], ["Mg", "4i", 0.2178, 0, 0.3993], ["Mg", "4i", 0.323, 0, 0.0306], ["Mg", "4i", 0.3727, 0, 0.7892], ["Pt", "4i", 0.1962, 0, 0.1373], ["Pt", "4i", 0.3635, 0, 0.5447], ["Pt", "4i", 0.4693, 0, 0.2207]], "relaxed_in": "r²SCAN", "before_relaxation": {"source": "a calculated one from the Alexandria database", "space_group": "C2/m", "cell": {"a": 17.757, "b": 4.296, "c": 10.821, "beta": 105.91}, "sites": [["Sr", "2a", 0, 0, 0], ["Sr", "4i", 0.1566, 0, 0.7071], ["Mg", "2d", 0, 0.5, 0.5], ["Mg", "4i", 0.0469, 0, 0.3382], ["Mg", "4i", 0.2177, 0, 0.3986], ["Mg", "4i", 0.3235, 0, 0.0317], ["Mg", "4i", 0.3734, 0, 0.7902], ["Pt", "4i", 0.1966, 0, 0.1368], ["Pt", "4i", 0.3633, 0, 0.544], ["Pt", "4i", 0.4686, 0, 0.22]]}}, "notes_on_the_results": {"notes": ["The relaxed crystal is itself among the listed phases, one from Alexandria.", "No lower state came from starting with parallel spins."]}, "run_times": {"relaxation_and_ground_state": ["The learned potential PET-MAD, first guess at the structure, which DFT may not use (18 atoms): 17 s on 4 vCPUs (Intel Xeon).", "Our DFT code, r²SCAN single point (18 atoms, 24 k-points, spin-polarised): 42 s on 4 vCPUs (Intel Xeon).", "Our DFT code, r²SCAN single point, 4 runs (18 atoms): from 6 s (96 k-points, light settings) to 15 s (240 k-points) on 16 vCPUs (AMD EPYC), summing to 41 s.", "Our DFT code, r²SCAN relaxation (18 atoms, 120 k-points, 4 steps): 28 s on 16 vCPUs (Intel Xeon).", "Our DFT code, r²SCAN single point with band energies (18 atoms, 120 k-points, bands at 168 k-points): 21 s on 16 vCPUs (AMD EPYC).", "Our DFT code, r²SCAN single point with density of states (18 atoms, 60 k-points, 480-point k-mesh for the density of states): 16 s on 16 vCPUs (AMD EPYC).", "Our DFT code, r²SCAN+SOC single point with density of states (18 atoms, 60 k-points, 480-point k-mesh for the density of states): 65 s on 16 vCPUs (AMD EPYC).", "Together these used 50 vCPU-minutes."]}}